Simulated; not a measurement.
{"formula": "CaCo9Si4", "space_group": "I4/mcm", "property": "magnetocrystalline anisotropy and orbital moments", "method": {"name": "r²SCAN with spin–orbit coupling, in the projected form, by second variation, summed by tetrahedra, without the spins' canting", "program": "dft", "known_error": "On 20 ferromagnetic metals in our tests, given their measured structures and orders, it had the measured easy direction for 16 and the anisotropy constant within a factor of two for 10, but another order can reverse its sign. r²SCAN has no unique form for spins that can tilt. On 60 random magnets with small cells, in the DFT code but with smearing, older PAW data and coarser k-meshes, the spin–orbit part in its multicollinear form, which we trust less, differed from the projected form's by a median of 21%, and had the other sign for 6."}, "notes": ["The anisotropy field is 2K/M, the magnetic hardness is √(K/μ₀M²), and the bound on the energy product is for a coercivity as large as that field.", "The anisotropy is for 0 K, and includes the dipolar energy. We haven't tested the orbital moments against measurements.", "An element's sites are numbered as they come in the structure.", "The remaining notes are on the crystal's structure and ground state.", "r²SCAN puts the magnetic metals Cr, Fe and Co too low in energy beside many of their compounds, so one that has been made can seem unstable, most of all where that element is among its competing phases.", "r²SCAN can give a metal moments that are too large, or that the real one lacks, and can choose the wrong order."], "values": {"anisotropy_constant_MJ_per_m3": 0.55, "anisotropy_energy_meV_per_magnetic_atom": 0.064, "easy_axis": "c", "direction_is_clear_of_the_k_point_error": true, "anisotropy_field_T": 2.2, "magnetic_hardness_parameter": 1.3, "bound_on_the_energy_product_kJ_per_m3": 80, "spin_magnetisation_T": 0.64, "orbital_moments_μB": {"spins along c": {"Co1": 0.043, "Co2": 0.048, "Co3": 0.025}, "spins along a": {"Co1": 0.034, "Co2": 0.051, "Co3": 0.018}}}, "structure": {"cell": {"a": 7.643, "c": 11.574}, "sites": [["Ca", "4a", 0, 0, 0.25], ["Co", "4d", 0, 0.5, 0], ["Co", "16k", 0.0688, 0.1962, 0], ["Co", "16l", 0.1296, 0.6296, 0.3199], ["Si", "16l", 0.1667, 0.6667, 0.1251]], "relaxed_in": "r²SCAN", "starting_structure": "a calculated one from the Alexandria database"}, "ground_state": {"method": "r²SCAN", "program": "dft", "energy_above_hull_meV_per_atom": 10, "magnetic_order": "ferromagnetic"}, "notes_on_the_results": {"notes": ["Spin–orbit coupling is added to the collinear state by second variation. In r²SCAN the spin moments within atomic spheres are Ca −0.06, Co1 1.07, Co2 1.63, Co3 0.73, Si −0.05 μB.", "The easy axis is c. Spins at right angles to it, along a, cost 0.064 meV per magnetic atom more, so K = 0.55 MJ/m³, to within about 0.02 from the k-points and how they are summed.", "In meV per magnetic atom, the energy along a less that along c is made of +0.070 from spin–orbit coupling in second variation with smearing, +0.006 from removing the smearing and −0.012 from the dipolar fields between the atoms (without a sample's shape). Half the change in each element's spin–orbit energy is Ca +0.000, Co +0.069, Si +0.001. That splits what two elements cause together equally between them, and would add up to the first part if second order were exact.", "Orbital moments are means over a site's atoms, projected on orthogonalised (Löwdin) atomic orbitals, in second variation, and positive where parallel to the atom's spin.", "The dipolar part is summed over the spin density of the run without spin–orbit coupling. It leaves out each atom's field on itself, taking an atom to be all the points that lie nearest to it.", "In its projected form, r²SCAN sees the spin density only along the direction that is being tested, so a tilt of the spins away from that direction has no exchange field. Symmetry lets the spins cant when they lie along some of these directions. The projected form leaves out the energy of that canting, which can exceed the whole anisotropy, and reverse its sign.", "The finest k-mesh has 1,000 points. The directions' energies are summed on it by tetrahedra, which have no smearing but converge more slowly with the k-mesh. The density, the spin and orbital moments and the elements' shares have a Gaussian smearing of 0.1 eV. The PAW data and the cutoff, of 561 eV, are the defaults of the DFT code."]}, "run_times": {"this_property": ["r²SCAN single point (28 atoms, 5×5×5 k-mesh, spin-polarised): 26 s on 8 vCPUs (Intel Xeon).", "NumPy and SciPy, dipolar sum over the spin density: 13 s on 8 vCPUs (Intel Xeon).", "r²SCAN single point with force-theorem magnetic anisotropy, continued from the converged state (28 atoms, 5×5×5 k-mesh, 10×10×10 k-mesh for the non-self-consistent bands, spin-polarised): 5.6 min on 8 vCPUs (Intel Xeon).", "Together these used 50 vCPU-minutes."]}}